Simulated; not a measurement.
{"formula": "Sr2CrSbO6", "space_group": "P2_1/c", "property": "relaxed structure and formation energy", "method": {"name": "r²SCAN+U (U = 1 eV on Cr)", "program": "dft", "known_error": "On oxides and halides with a U in our tests, it missed measured formation enthalpies by 0.03 eV per atom and volumes by 1% on average. Its competing phases and elements may have used any of our builds. Put on one zero, their energies agreed within 0.13 meV per atom in nine of ten, but about one magnetic run in fifty ended in another state."}, "notes": ["A learned potential took the relaxation's first steps, and DFT finished it. No distortion of lower symmetry was looked for, except any that an order of spins or orbitals brings, so the crystal may be unstable against one.", "The values with spin–orbit coupling rest on a further run, with no atom moved and the spins started along c. All the others leave it out.", "The hull is built from a list of measured and predicted phases of these elements, in the same method. Most of those were relaxed by a learned potential and then loosely by DFT, which in a few left the potential's cell as it was.", "The energies of the metals with a U, and of O₂, F₂ and Cl₂, each have a shift that is fitted to measured formation enthalpies.", "A label such as O1 counts that element's sites, in the structure's order.", "The formation energy is relative to fcc Sr (ferromagnetic in r²SCAN, unlike the real metal; the moments lower that metal by about 8 meV per Sr atom), Cr's fitted energy, rhombohedral Sb and O₂'s fitted energy.", "Its gap is called direct or indirect in the zone of the magnetic cell, which is twice as large as the crystal's primitive cell and folds its bands.", "In our tests on oxides, the gap in r²SCAN with a U missed measured ones by 0.5 eV on average, and was about as often too wide as too narrow.", "r²SCAN+U can choose the wrong magnetic order, or give one to a crystal that really has none."], "caution": "Some of these results are doubtful; see the notes after them.", "values": {"formation_energy_eV_per_atom": -2.618, "energy_above_hull_meV_per_atom": 0, "band_gap_eV": 2.1, "gap_is_direct": false, "least_direct_gap_eV": 2.12, "density_g_per_cm3": 6.03, "volume_Å3_per_atom": 12.25, "magnetic_order": "antiferromagnetic", "kind_of_order_is_decided_in_this_method": true, "net_moment_μB_per_formula_unit": 0.0, "formation_energy_with_spin_orbit_eV_per_atom": -2.614, "band_gap_with_spin_orbit_eV": 2.1, "dimensions_of_bonding": 3, "is_polar": false, "nearest_neighbours_Å": {"Sb–O": 1.97, "Cr–O": 2.0, "Sr–O": 2.53}, "neighbours": {"Sr": "12 O at 2.53 to 3.07 Å [SrO₁₂ cuboctahedron]", "Cr": "6 O at 2.00 Å [CrO₆ octahedron]", "Sb": "6 O (2 at 1.97 and 4 at 1.98 Å) [SbO₆ octahedron]", "O1": "1 Sb at 1.98 Å, 1 Cr at 2.00 Å (Sb–O–Cr 167°) and 4 Sr at 2.60 to 3.00 Å", "O2": "1 Sb at 1.98 Å, 1 Cr at 2.00 Å (Sb–O–Cr 167°) and 4 Sr at 2.60 to 3.00 Å", "O3": "1 Sb at 1.97 Å, 1 Cr at 2.00 Å (Sb–O–Cr 164°) and 4 Sr at 2.53 to 3.07 Å"}, "shortest_distances_of_other_pairs_Å": {"Sr–Cr": 3.38, "Sr–Sb": 3.38, "Sr–Sr": 3.92, "Cr–Sb": 3.93}, "lowest_mixture_of_other_formulas": [{"formula": "Sr2Sb2O7", "space_group": "Imma", "share_of_atoms": 0.412, "formation_energy_eV_per_atom": -2.429, "structure_is_from": "the Materials Project"}, {"formula": "SrCr2O4", "space_group": "Pmmn", "share_of_atoms": 0.35, "formation_energy_eV_per_atom": -2.66, "structure_is_from": "the Materials Project"}, {"formula": "Sr6Sb2O11", "space_group": "P1", "share_of_atoms": 0.237, "formation_energy_eV_per_atom": -2.74, "structure_is_by_analogy": true}], "energy_above_that_mixture_meV_per_atom": -35}, "structure": {"cell": {"a": 5.603, "b": 5.566, "c": 9.648, "beta": 125.49}, "sites": [["Sr", "4e", 0.2474, 0.0057, 0.7497], ["Cr", "2a", 0, 0, 0], ["Sb", "2d", 0.5, 0, 0.5], ["O", "4e", 0.2167, 0.2401, 0.4737], ["O", "4e", 0.2342, 0.7422, 0.4738], ["O", "4e", 0.3016, 0.0017, 0.2514]], "relaxed_in": "r²SCAN+U (U = 1 eV on Cr)", "before_relaxation": {"source": "a calculated one from the Open Quantum Materials Database", "space_group": "P2_1/c", "cell": {"a": 5.633, "b": 5.577, "c": 9.674, "beta": 125.58}, "sites": [["Sr", "4e", 0.2457, 0.0068, 0.7496], ["Cr", "2a", 0, 0, 0], ["Sb", "2d", 0.5, 0, 0.5], ["O", "4e", 0.2102, 0.2407, 0.4667], ["O", "4e", 0.2271, 0.742, 0.4666], ["O", "4e", 0.3136, 0.0032, 0.2512]]}}, "notes_on_the_results": {"notes": ["Through its 12 O, Sr shares faces with 6 Sr, 4 Cr and 4 Sb, and corners with 12 Sr. Through its 6 O, Cr shares faces with 8 Sr, and corners with 6 Sb. Through its 6 O, Sb shares faces with 8 Sr, and corners with 6 Cr.", "Another structure of this formula, one from the Materials Project in space group C2/m, is level with the crystal, and has nearly the same volume.", "The relaxed crystal is itself among the listed phases, one from OQMD.", "In its magnetic order, a distortion strains the crystal by up to 0.2% and shifts atoms by up to 0.05 Å, which is averaged out in the structure that is given.", "Occupations of the d shells' natural orbitals, out of 1 for each spin, with U = 1 eV on Cr: Cr, majority 0.98 × 3, 0.29, 0.28 and minority 0.23, 0.22, 0.11 × 3."]}, "run_times": {"relaxation_and_ground_state": ["The learned potential PET-OMat, first guess at the structure, which DFT may not use (20 atoms): 15 s on 4 vCPUs (AMD EPYC).", "r²SCAN+U single point, 4 runs (20 atoms): from 14 s (32 k-points, spin-polarised, light settings) to 24 s (36 k-points, spin-polarised, light settings) on 4 vCPUs (AMD EPYC), summing to 84 s.", "r²SCAN+U single point, 7 runs (spin-polarised, light settings): from 6 s (20 atoms, 36 k-points) to 13 s (40 atoms, 18 k-points) on 16 vCPUs (AMD EPYC), summing to 79 s.", "r²SCAN+U relaxation, 5 runs (spin-polarised): from 14 s (20 atoms, 36 k-points, 5 steps) to 1.9 min (40 atoms, 96 k-points, 6 steps) on 16 vCPUs (AMD EPYC), summing to 3.2 min.", "r²SCAN+U single point with band energies, 3 runs (40 atoms, spin-polarised): from 28 s (16 k-points, bands at 14 k-points) to 93 s (96 k-points, bands at 88 k-points) on 16 vCPUs (AMD EPYC), summing to 3.1 min.", "r²SCAN+U+SOC single point with band energies (40 atoms, 16 k-points, bands at 14 k-points): 83 s on 16 vCPUs (AMD EPYC).", "Together these used 2.5 vCPU-hours."]}}